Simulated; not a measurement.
{"formula": "K3SmGa3B12S12I", "space_group": "P6_322", "property": "relaxed structure and ground state", "method": {"name": "revPBE", "program": "our DFT code", "in_general": "The crystal is relaxed with density functional theory in our DFT code, a plane-wave PAW code, using revPBE, a GGA functional, with spin. DFT starts from a learned potential's guess (PET-MAD or PET-OMat) where that lies near the starting structure, and from the starting structure too where the guess goes far. A few collinear magnetic orders are tried wherever a moment survives, and the relaxation keeps the starting symmetry unless such an order lowers it. All this is at 0 K, for perfectly ordered crystals, without zero-point energy, spin–orbit coupling, a Hubbard U or long-range dispersion forces.", "caveats": ["Sm's empty 4f level may really lie below the conduction band, and narrow the gap.", "Holding 4f in the core can leave false steps in formation energy against La and Lu, which keep it in the valence. We haven't measured them in revPBE. A frozen 4f shell overstates the lanthanides' contraction. In our r²SCAN tests against measured cells, insulators' volumes were typically 2% too large with Pr or Nd and 1 to 2% too small with Dy to Tm, against 0.5% too large with Y, La or Lu.", "Spin–orbit coupling, which is left out, may narrow this gap. In our tests on 207 iodides, pooled over methods from PBE and r²SCAN to hybrids and G₀W₀, it took 0.2 eV off the gap in the median, and up to 0.5.", "Our PAW files hold the 4f electrons of Sm in the core, as those of a trivalent ion, so its 4f moments and levels are left out unless a method treats that shell by name."]}, "notes": ["Sm is calculated as trivalent, with its 4f electrons held in the core, so their moment and levels are left out. Its PAW file is pslibrary's, regenerated by Quantum ESPRESSO 7.5's atomic code with an added f projector that was set by agreement with VASP."], "structure": {"cell": {"a": 13.205, "c": 9.462}, "sites": [["K", "6g", 0.7803, 0, 0], ["Sm", "2c", "1/3", "2/3", 0.25], ["Ga", "6g", 0.4602, 0, 0], ["B", "12i", 0.206, 0.5379, 0.7843], ["B", "12i", 0.2534, 0.59, 0.6074], ["S", "12i", 0.0699, 0.397, 0.8217], ["S", "12i", 0.1612, 0.5105, 0.4483], ["I", "2b", 0, 0, 0.25]], "relaxed_in": "revPBE", "starting_structure": "a measured one from the Crystallography Open Database", "before_relaxation": {"space_group": "P6_322", "cell": {"a": 12.921, "c": 9.318}, "sites": [["K", "6g", 0.7851, 0, 0], ["Sm", "2c", "1/3", "2/3", 0.25], ["Ga", "6g", 0.4618, 0, 0], ["B", "12i", 0.2034, 0.5358, 0.7832], ["B", "12i", 0.2504, 0.5879, 0.6062], ["S", "12i", 0.0645, 0.393, 0.8205], ["S", "12i", 0.1592, 0.5067, 0.4459], ["I", "2b", 0, 0, 0.25]]}}, "values": {"volume_Å3_per_atom": 22.33, "density_g_per_cm3": 2.6, "formation_energy_eV_per_atom": -0.8, "band_gap_eV": 2.49, "least_direct_gap_eV": 2.49, "magnetic_order_without_4f_moments": "none"}, "measured": ["Measured at an unlisted temperature: a = 12.921 Å and c = 9.318 Å (Guo et al., Chemical Communications, 2009; COD 7104623). The relaxed volume is 6.1% larger. In the measured cell, the relaxed fractional coordinates put every atom within 0.07 Å of its measured place."], "notes_on_the_results": {"notes": ["Relaxed K₃SmGa₃B₁₂S₁₂I: space group P6_322, 64 atoms in the primitive cell, 22.33 Å³ per atom, 2.60 g/cm³", "Neighbours: K has 4 S (2 at 3.37 and 2 at 3.67 Å) and 2 I at 3.74 Å [2 more S at 4.11 Å]. Sm has 6 S at 2.87 Å [SmS₆ octahedron, angles 82 to 103°]. Ga has 4 S (2 at 2.27 and 2 at 2.40 Å) [GaS₄ tetrahedron, angles 103 to 118°]. B1 and B2 have 5 B at 1.78 to 1.84 Å and 1 S at 1.86 to 1.89 Å. S1 has 1 B at 1.86 Å, 1 Ga at 2.27 Å (B–S–Ga 98°) and 1 K at 3.67 Å. S2 has 1 B at 1.89 Å, 1 Ga at 2.40 Å (B–S–Ga 97°), 1 Sm at 2.87 Å and 1 K at 3.37 Å. I has 6 K at 3.74 Å.", "Formation energy: −0.800 eV per atom, from bcc K (space group Im-3m), rhombohedral Sm (space group R-3m), α-Ga (space group Cmce), α-rhombohedral B (space group R-3m), orthorhombic S₈ (space group Fddd) and solid I₂ (space group Cmce).", "Holding 4f in the core can leave false steps in formation energy against La and Lu, which keep it in the valence. We haven't measured them in revPBE. A frozen 4f shell overstates the lanthanides' contraction. In our r²SCAN tests against measured cells, insulators' volumes were typically 2% too large with Pr or Nd and 1 to 2% too small with Dy to Tm, against 0.5% too large with Y, La or Lu. Sm's empty 4f level may really lie below the conduction band, and narrow the gap.", "Magnetism: no moments survive from a start with parallel spins. Sm's 4f moment is left out, since its 4f electrons are held in the core.", "Band gap (revPBE): 2.49 eV, direct, at Γ. Spin–orbit coupling, which is left out, may narrow this gap. In our tests on 207 iodides, pooled over methods from PBE and r²SCAN to hybrids and G₀W₀, it took 0.2 eV off the gap in the median, and up to 0.5."]}, "run_times": {"this_calculation": ["The learned potential PET-OMat, first guess at the structure, which DFT may not use (64 atoms): 14 s on 4 vCPUs (Intel Xeon).", "Our DFT code, revPBE single point, 2 runs (64 atoms): 45 s (12 k-points, spin-polarised) and 61 s (36 k-points) on 16 vCPUs.", "Our DFT code, revPBE relaxation (64 atoms, 12 k-points, 9 steps): 3.4 min on 16 vCPUs (AMD EPYC).", "Our DFT code, revPBE single point with band energies, 2 runs (64 atoms, 12 k-points): 24 s (bands at 3 k-points) and 3.4 min (bands at 28 k-points) on 16 vCPUs.", "Together these used 2.4 vCPU-hours."]}}